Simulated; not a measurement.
{"formula": "Sr3Ga2", "space_group": "P4/mbm", "property": "plasma frequency and Fermi velocity", "method": {"name": "r²SCAN", "program": "The DFT code and BoltzTraP2 26.3.1", "known_error": "In our tests on 28 metals, its plasma frequencies missed the measured ones by 13% in the median and were mostly too high, most of all in the magnets Fe and FeSn, at 1.7 and 2.6 times the measured."}, "notes": ["BoltzTraP2 interpolated the bands from 165 irreducible k-points. The sums over the Fermi surface are at 300 K, without spin–orbit coupling. The plasma frequency is Drude's, unscreened. All electrons are taken to have one mean free path λ, which isn't calculated. Correlations that make electrons heavier are left out.", "These are the figures of the magnetic order that is given, and can change much with that order."], "caution": "The crystal's structure or ground state is in some doubt; see the notes after the results.", "structure": {"cell": {"a": 8.369, "c": 4.944}, "sites": [["Sr", "2a", 0, 0, 0], ["Sr", "4h", 0.171, 0.671, 0.5], ["Ga", "4g", 0.3952, 0.8952, 0]], "relaxed_in": "r²SCAN", "starting_structure": "a calculated one from the Alexandria database"}, "values": {"plasma_frequency_eV": 2.38, "rms_fermi_velocity_1e5_m_per_s": 3.13, "resistivity_times_mean_free_path_1e-16_ohm_m2": 29.7, "lowest_plasma_frequency_eV": 2.22, "highest_plasma_frequency_eV": 2.68, "resistivity_times_mean_free_path_along_best_axis_1e-16_ohm_m2": 23.4, "resistivity_times_mean_free_path_along_worst_axis_1e-16_ohm_m2": 34.3, "spin_polarisation_of_current_percent": -12}, "ground_state": {"method": "r²SCAN", "program": "dft", "energy_above_hull_meV_per_atom": 57, "magnetic_order": "ferromagnetic", "kind_of_order_is_decided_in_this_method": false}, "notes_on_the_results": {"notes": ["The plasma frequency is 2.22 eV in the ab plane and 2.68 along c, with a root mean square of 2.38.", "The resistivity times λ is 34.3 × 10⁻¹⁶ Ω m² in the ab plane and 23.4 along c, with a harmonic mean of 29.7.", "The mean plasma frequency is 1.58 eV for the majority spin and 1.78 eV for the minority spin, which add in squares. In these sums the two spins have 0.49 and 0.28 states per eV and atom, with root-mean-square velocities of 2.60 and 3.90 × 10⁵ m/s. With one relaxation time, the current's spin polarisation is 12%, in favour of the minority spin.", "The remaining notes are on the crystal's structure and ground state.", "Another structure of this formula, one built by analogy with a form of Eu₃Ga₂, in space group C2/c, lies 30 meV per atom below the crystal.", "The magnetic order is undecided, since no order with opposed spins was tried. DFT often gives a metal weak moments that the real one lacks, so this one's may not be real."]}, "run_times": {"this_property": ["r²SCAN single point with band energies, 8 runs (10 atoms, 250 k-points, spin-polarised): from 23 s (bands at 36 k-points) to 78 s (bands at 320 k-points) on 16 vCPUs (Intel Xeon), summing to 5.2 min.", "BoltzTraP2, band interpolation and Boltzmann transport, 3 runs (10 atoms, 16 bands): from 3 s (36 irreducible k-points) to 4 s (165 irreducible k-points) on 4 vCPUs (AMD EPYC), summing to 11 s.", "Together these used 84 vCPU-minutes."]}}